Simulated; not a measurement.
{"formula": "Ti4Co5Ga", "space_group": "P4/mmm", "property": "Bader charges", "method": {"name": "r²SCAN, with Bader's analysis of the density", "program": "our DFT code", "known_error": "In our tests on over 100 crystals, our DFT code's and VASP's mean charges of an element differed by 0.01 e in the median, and by about 0.3 e at most, in perchlorates, where our DFT code's match a calculation with all the electrons."}, "notes": ["Sites are numbered by element in the order of the structure's list, and are given only where an element's atoms differ by 0.05 e or more.", "A Bader charge is not an oxidation state: in a salt it's usually smaller, and in an alloy it also counts how the atoms share the space.", "Our own script averages the atoms' charges, and gives any maximum of the density on a bond between two like atoms of a non-metal or metalloid to those atoms.", "Electrons between the atoms, as in an electride, count as an atom's unless the density has a maximum there.", "The remaining notes are on the crystal's structure and ground state.", "r²SCAN puts the magnetic metals Cr, Fe and Co too low in energy beside many of their compounds, so one that has been made can seem unstable, most of all where that element is among its competing phases.", "r²SCAN can give a metal moments that are too large, or that the real one lacks, and can choose the wrong order."], "structure": {"cell": {"a": 2.974, "c": 14.688}, "sites": [["Ti", "2g", 0, 0, 0.1025], ["Ti", "2g", 0, 0, 0.3076], ["Co", "1c", 0.5, 0.5, 0], ["Co", "2h", 0.5, 0.5, 0.2039], ["Co", "2h", 0.5, 0.5, 0.4027], ["Ga", "1b", 0, 0, 0.5]], "relaxed_in": "r²SCAN", "starting_structure": "a calculated one from the Alexandria database"}, "values": {"mean_charges_e": {"Ti": 1.34, "Co": -1.1, "Ga": 0.12}, "charges_of_unlike_sites_e": {"Co1": -1.31, "Co2": -1.27, "Co3": -0.81}, "mean_basin_volumes_Å3": {"Ti": 9.7, "Co": 15.7, "Ga": 12.9}}, "ground_state": {"method": "r²SCAN", "program": "our DFT code", "energy_above_hull_meV_per_atom": 57, "magnetic_order": "ferromagnetic"}, "run_times": {"this_property": ["Our DFT code, r²SCAN single point with Bader charges (10 atoms, 676 k-points, spin-polarised): 1.9 min on 4 vCPUs (AMD EPYC)."]}}